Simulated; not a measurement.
{"formula": "YbFeO3", "space_group": "Pnma", "property": "magnetic ground state among collinear orders", "method": {"name": "r²SCAN+U (U = 2.5 eV on Fe)", "program": "dft", "known_error": "On oxides and halides with a U in our tests, it told rightly whether a magnet has a net moment or is an antiferromagnet in 158 of 184, missed measured ordered moments by 0.3 μB on average, and gave an order to 10 of 11 that really have none."}, "notes": ["The moments are spins alone, and a site's is that within a sphere whose radius is about 0.4 of its atom's shortest bond.", "The values with spin–orbit coupling rest on a further run, with no atom moved and the spins started along c. All the others leave it out.", "A real form can lie above another if it is made at high pressure or temperature. DFT can also misrank two forms, as r²SCAN puts rutile above anatase, and hcp Co above bcc.", "r²SCAN binds trivalent Yb too weakly, by about 0.6 eV for each Yb atom beyond its usual error, and divalent YbCl₂ by 0.4, in our tests against measurement. It also puts Yb's filled 4f levels too high, which narrows the gap of a compound of divalent Yb or closes it.", "Beside the open 4f shell of trivalent Ce, Eu or Yb, the gap in r²SCAN+U usually opens at the 4f levels, and was 4 to 8 times too narrow in our tests on five oxides."], "caution": "Some of these results are doubtful; see the notes after them.", "structure": {"cell": {"a": 5.561, "b": 7.58, "c": 5.237}, "sites": [["Yb", "4c", 0.0703, 0.25, 0.4783], ["Fe", "4a", 0, 0, 0], ["O", "4c", 0.4537, 0.25, 0.6215], ["O", "8d", 0.1947, 0.5624, 0.691]], "relaxed_in": "r²SCAN+U (U = 2.5 eV on Fe)", "starting_structure": "a measured one from the Crystallography Open Database"}, "values": {"magnetic_order": "antiferromagnetic", "kind_of_order_is_decided_in_this_method": false, "net_moment_μB_per_formula_unit": 0.0, "site_moments_μB": {"Yb": [0.93, -0.93], "Fe": [3.92, -3.92]}, "with_spin_orbit": {"sizes_of_spin_moments_μB": {"Yb": 0.85, "Fe": 3.92}}, "without_it_on_the_same_k_points": {"sizes_of_spin_moments_μB": {"Yb": 0.93, "Fe": 3.92}}, "list_of_orders": [{"order": "spins opposed in all of the Fe–Fe pairs at 3.80 Å, all at 3.83 Å, none of the Yb–Yb pairs at 3.68 Å and none at 3.88 Å", "energy_meV_per_magnetic_atom": -101}, {"order": "the ground state's order (spins opposed in all of the Fe–Fe pairs at 3.80 Å, all at 3.83 Å, none of the Yb–Yb pairs at 3.68 Å and all at 3.88 Å)", "energy_meV_per_magnetic_atom": -101}, {"order": "spins opposed in all of the Fe–Fe pairs at 3.80 Å, all at 3.83 Å, all of the Yb–Yb pairs at 3.68 Å and all at 3.88 Å", "energy_meV_per_magnetic_atom": -101}, {"order": "Fe opposed to Yb", "energy_meV_per_magnetic_atom": -14.8}, {"order": "parallel spins", "energy_meV_per_magnetic_atom": 0}]}, "measured": ["The measured magnetic order of its Fe atoms is antiferromagnetic, in a G-type pattern, slightly canted (quoted by Bazaliy et al., arXiv:cond-mat/0503060, 2005).", "A real order can be non-collinear, or repeat over a longer distance than any of the few arrangements that are calculated.", "Measured: saturation moment per atom 0.009 μB (orthoferrite, in a saturating field, weak ferromagnetic moment of canted antiferromagnet)."], "ground_state": {"method": "r²SCAN+U", "program": "dft", "energy_above_hull_meV_per_atom": 16}, "notes_on_the_results": {"notes": ["By their coarse meshes of k-points, the list's energies can be several meV off.", "The crystal lies 16 meV per atom above another structure of this formula, one built by analogy in space group P6_3cm.", "The magnetic order is undecided, since the lowest states are too close to rank with confidence. One of them has a net moment of 1.0 μB per formula unit, and the values are for another. Fe spins are opposed in all of the Fe–Fe pairs at 3.79 Å and in all at 3.82 Å. Yb spins are parallel out to 3.67 Å, and opposed in all of the Yb–Yb pairs at 3.88 Å and in none at 3.98 Å. The pairs of Fe spins that O bridges at over 140° are Fe–O–Fe at 3.79 Å (140°) and 3.82 Å (143°), all opposed.", "This is the lowest state found from 38 collinear starts. The list's distances and energies, per Yb or Fe atom, are from rougher runs with fewer k-points, on the structure relaxed from parallel spins. With the two compared states relaxed and with the full k-points, this state lies 102 meV per Yb or Fe atom below parallel spins. The order that is lowest in the list ends 0.2 meV per Yb or Fe atom above this one. The gap depends on the order: in r²SCAN+U and on the same k-points, another state, with a net moment of 1.0 μB per formula unit, has a gap that is 0.07 eV narrower. The list leaves out further states, from −101 up. In the list, the states at −14.8 and 0 are metals.", "In its magnetic order, a distortion shifts atoms by up to 0.03 Å, which is averaged out in the structure that is given. Before that averaging, Yb has 8 O at 2.19 to 2.75 Å."]}}